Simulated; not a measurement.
{"formula": "LaRhPtP", "space_group": "P4/nmm", "property": "optical response and colour of a metal", "method": {"name": "r²SCAN", "program": "dft", "known_error": "In our tests on 21 metals, its reflectance near 633 nm missed the measured one by 4 percentage points in the median, but by 19 to 28 in copper, TiN and AuAl₂, and in an earlier test by 38 in VN."}, "notes": ["The spectrum is that of independent particles, without local fields or spin–orbit coupling. The free electrons' damping isn't calculated, but taken as 0.1 eV. The transitions between bands are smeared by 0.1 eV, and their lifetimes, which would smooth peaks and dips, are left out.", "A reflectance is a flat surface's at normal incidence, and the colour is that of its mirror reflection in daylight. They and ε are means over polarisations. The film is free-standing and has that mean ε, and the sunlight is AM1.5G. The sphere is far smaller than the wavelength, and a value for a range is a mean over photon energy. The dip is the lowest clear local minimum from 390 to 750 nm, and its place is only rough.", "r²SCAN misplaces the f levels of La, so the transitions from or to them are unreliable.", "The lowest plasmon is taken as the first energy at which ε₁ rises through zero with an ε₂ under 2, or under 5 if that zero is sharp. The strongest peak of energy loss can lie far higher. Over 8 eV ε₁ often grazes zero, so the plasmon can be many eV wide, and another zero could have counted. Its energy hasn't been tested against measurement."], "values": {"unscreened_plasma_energy_of_free_electrons_eV": 3.43, "polarisation_of_plasmon_and_onset": "none, as they are those of the mean ε", "lowest_plasmon_eV": 13.9, "interband_onset_eV": null, "reflectance_percent": {"450 nm": 40, "550 nm": 38, "633 nm": 39, "650 nm": 40}, "permittivity_at_633_nm": {"ε1": 7.0, "ε2": 12}, "dip_in_reflectance": {"wavelength_nm": 570, "reflectance_percent": 37}, "interband_ε2": {"0.5 eV": 39, "0.75 eV": 29, "1 eV": 23, "1.25 eV": 12, "1.5 eV": 11, "2 eV": 12, "3 eV": 14, "5 eV": 9.2}, "colour_CIELAB": {"L*": 69, "a*": -1, "b*": -3, "C*": 3}, "sunlight_absorbed_by_an_opaque_piece_percent": 54, "daylight_through_a_10_nm_film_percent": 35, "width_of_hyperbolic_range_eV": 0.0, "absorption_of_a_small_sphere_in_water_um2_per_um3": {"400 to 700 nm": 11, "700 to 1350 nm": 7.9}, "mean_interband_ε2_from_800_to_2500_nm": 22}, "structure": {"origin_choice": 2, "cell": {"a": 4.001, "c": 9.601}, "sites": [["La", "2c", 0.25, 0.25, 0.281], ["Rh", "2a", 0.75, 0.25, 0], ["Pt", "2c", 0.25, 0.25, 0.6103], ["P", "2c", 0.25, 0.25, 0.8648]], "relaxed_in": "r²SCAN", "starting_structure": "a calculated one from the Alexandria database"}, "ground_state": {"method": "r²SCAN", "program": "dft", "energy_above_hull_meV_per_atom": 107, "magnetic_order": "none"}, "notes_on_the_results": {"notes": ["The free electrons' plasma energy is 3.43 eV (3.4 across c and 3.5 along c). The mean ε₁ first rises through zero at 1.26 eV, but with an ε₂ of 13 that is too damped to count as a plasmon. The lowest zero that is sharp, or has little loss, is the plasmon at 13.90 eV.", "Up to 8 eV, the mean ε₂ of the transitions between bands has a local peak of 19 at 3.4 eV. It is already over 1 at 0.3 eV, the lowest energy that is looked at, so no onset is given. A clear window, in which it stays under 1 just above the plasmon, is looked for only where the plasmon lies under 5 eV.", "At 633 nm, depending on the polarisation, it reflects 37% across c and 43% along c, a contrast of 6 points.", "Between 0.5 and 5 eV, a small sphere of it in water absorbs with its most prominent peak at 1.28 eV, where its cross-section for each volume is 11 μm² per μm³ and ε is −0.38 + 9.4i for the polarisation that absorbs most. By 5 eV that cross-section has risen further, to 50. The sphere's plasmon needs ε₁ near −3.5 and a small ε₂.", "From 3.85 eV to 4.54 eV, ε₁ is negative for one polarisation and positive for another, and that is the widest of several such stretches. But to count as hyperbolic it has to be larger in size than ε₂ in both, and no such range is 0.05 eV wide. Within that stretch it comes nearest at 4.32 eV, where ε is −0.50 + 11i across c and 3.1 + 13i along c."]}, "run_times": {"this_property": ["r²SCAN single point with independent-particle optics (8 atoms, 384 k-points, 192-point k-mesh for the optics, 141 bands, k·p interpolation between the k-points): 84 s on 4 vCPUs (Intel Xeon)."]}}